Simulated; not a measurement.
{"formula": "Sr5(AsO4)3F", "space_group": "P6_3/m", "property": "dielectric response", "method": {"name": "r²SCAN perturbation theory, at 0 K", "program": "dft", "known_error": "In our tests against measurements, in r²SCAN, electronic permittivities of main-group and closed-shell compounds were typically 4% too high (65 crystals), and static ones under 20 were 4% off (85, mostly measured at room temperature)."}, "notes": ["The indices and the reflectance, at normal incidence, hold well below the gap and above the vibrations, and the polarisability is by Clausius and Mossotti's relation. A single permittivity is a mean over directions, and the single index and the reflectance follow from the mean electronic permittivity. The principal indices are listed lowest first, and the birefringence is their spread.", "Tensors have x along a and y in the plane of a and b, and a Born tensor is that of the atom at its site's listed position, with a row for each direction of the field. An element's sites are numbered in the structure's order.", "The listed frequencies are harmonic, at Γ and transverse, with each degenerate set given once. Stability away from Γ wasn't calculated.", "The remaining notes are on the crystal's structure and ground state.", "The gap in r²SCAN is typically 20 to 30% too narrow, by our tests."], "values": {"static_permittivity": 9.55, "electronic_permittivity": 2.86, "ionic_permittivity": 6.7, "refractive_index": 1.69, "principal_refractive_indices": [1.688, 1.691, 1.691], "birefringence": 0.004, "reflectance_below_the_gap": 0.066, "electronic_polarisability_Å3_per_formula_unit": 29.3, "static_permittivity_tensor": [[10.2, 0, 0], [0, 10.2, 0], [0, 0, 8.34]], "electronic_permittivity_tensor": [[2.86, 0, 0], [0, 2.86, 0], [0, 0, 2.85]], "born_charges_e": [{"site": "Sr1", "mean": 2.47, "tensor": [[2.39, -0.1, 0], [0.1, 2.39, 0], [0, 0, 2.61]]}, {"site": "Sr2", "mean": 2.52, "tensor": [[2.63, 0.11, 0], [0.05, 2.41, 0], [0, 0, 2.53]]}, {"site": "As", "mean": 3.17, "tensor": [[3.38, -0.23, 0], [-0.29, 3.06, 0], [0, 0, 3.06]]}, {"site": "O1", "mean": -1.8, "tensor": [[-2.43, -0.38, 0], [-0.41, -1.49, 0], [0, 0, -1.48]]}, {"site": "O2", "mean": -1.69, "tensor": [[-2.02, 0.31, 0], [0.28, -1.72, 0], [0, 0, -1.35]]}, {"site": "O3", "mean": -1.7, "tensor": [[-1.6, 0.05, 0.21], [0.09, -1.37, -0.25], [0.25, -0.25, -2.13]]}, {"site": "F", "mean": -1.31, "tensor": [[-1.6, 0.05, 0], [-0.05, -1.6, 0], [0, 0, -0.74]]}], "infrared_active_frequencies_cm-1": [71, 74, 119, 122, 138, 148, 173, 183, 213, 245, 276, 370, 377, 388, 389, 425, 809, 811, 829, 849], "permittivity_that_each_adds": [1.07, 0.47, 0.12, 0.01, 0.67, 1.61, 0.37, 0.74, 0.12, 0.02, 0.36, 0.02, 0.12, 0.22, 0.23, 0.19, 0.2, 0.13, 0.02, 0.02], "other_optical_frequencies_cm-1": [29, 59, 71, 82, 87, 89, 98, 104, 105, 108, 123, 126, 126, 129, 134, 145, 147, 153, 159, 164, 165, 167, 173, 175, 178, 189, 195, 197, 200, 204, 208, 232, 234, 239, 271, 331, 335, 337, 352, 354, 374, 390, 391, 406, 417, 420, 434, 448, 449, 450, 811, 811, 814, 816, 820, 822, 832, 832, 836, 837, 845, 876], "highest_polar_longitudinal_frequency_cm-1": 877}, "structure": {"cell": {"a": 10, "c": 7.423}, "sites": [["Sr", "4f", "1/3", "2/3", 0.0008], ["Sr", "6h", 0.0104, 0.25, 0.25], ["As", "6h", 0.3997, 0.3684, 0.25], ["O", "6h", 0.1624, 0.6776, 0.25], ["O", "6h", 0.5299, 0.1251, 0.25], ["O", "12i", 0.0914, 0.3433, 0.5675], ["F", "2a", 0, 0, 0.25]], "relaxed_in": "r²SCAN", "starting_structure": "a measured one from the Crystallography Open Database"}, "ground_state": {"method": "r²SCAN", "program": "dft", "energy_above_hull_meV_per_atom": 0, "magnetic_order": "none"}, "notes_on_the_results": {"notes": ["Of the 6.70 that the ions add to the mean permittivity, 1.61 comes from the vibration at 148 cm⁻¹ (kinetic energy 69% Sr, 19% O and 12% As), 1.07 from that at 71 cm⁻¹ (56% Sr, 26% O and 13% As) and 0.74 from that at 183 cm⁻¹ (47% Sr, 30% As and 23% O). The polar vibrations' mean frequency, weighted by what each adds and taken over inverse squares, is 120 cm⁻¹.", "The lowest optical vibration's kinetic energy is 47% O, 43% Sr and 10% As, and the highest one's 79% O and 21% As.", "The structure's symmetry forbids piezoelectricity."]}, "run_times": {"this_property": ["r²SCAN DFPT Γ-point phonons, permittivity and Born charges with their ground state (42 atoms, 3×3×3 k-mesh, further k-points of its own for the field's response): 2.4 min on 16 vCPUs (AMD EPYC)."]}}